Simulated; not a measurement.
{"formula": "ScCr2Te4", "space_group": "C2/m", "property": "electric field gradients and quadrupole couplings", "method": {"name": "r²SCAN+rVV10", "program": "dft", "known_error": "In our tests on 74 crystals, none a known magnet or with a U, 83 quadrupole couplings lay typically 10% from the measured ones, but small ones can be far off, and in four salts with nearly degenerate d orbitals Fe's Mössbauer splittings were mostly 1.6 to 3 times too large."}, "notes": ["The gradients are for atoms at rest. Vzz is the tensor's principal value of largest size. A coupling is the size of eQVzz/h, for the isotope's tabulated quadrupole moment Q (Stone, IAEA, INDC(NDS)-0833, 2021). A site's number counts its element's sites in the structure's order.", "Spin–orbit coupling is left out, which can move the gradients at and beside Te. In our tests it moved some heavy elements' by next to nothing, and Bi's in Bi₂Se₃ by over half.", "The gradients are those of the magnetic state, whose order, uneven filling of the orbitals or slight distortion can give a site a gradient or an asymmetry that the structure's symmetry forbids. Where it makes a site's atoms differ, the largest is given. An NQR line leaves out the hyperfine field of that order, which would split it.", "The remaining notes are on the crystal's structure and ground state.", "r²SCAN+rVV10 can give a metal moments that are too large, or that the real one lacks, and can choose the wrong order.", "r²SCAN puts the magnetic metals Cr, Fe and Co too low in energy beside many of their compounds, so this crystal's energy above the hull may be too high."], "caution": "Some of these results are doubtful; see the notes after them.", "structure": {"cell": {"a": 14.729, "b": 4.002, "c": 7.076, "beta": 118.27}, "sites": [["Sc", "2a", 0, 0, 0], ["Cr", "4i", 0.2568, 0, 0.275], ["Te", "4i", 0.1276, 0, 0.4601], ["Te", "4i", 0.3644, 0, 0.0311]], "relaxed_in": "r²SCAN+rVV10", "starting_structure": "a calculated one from the Alexandria database"}, "values": {"sites": {"Sc": {"Vzz_1e21_V_per_m2": 1.14, "asymmetry": 0.6, "Vzz_axis": "along b", "isotope": "45Sc", "quadrupole_coupling_size_MHz": 6.07, "highest_NQR_line_MHz": 1.25}, "Cr": {"Vzz_1e21_V_per_m2": -0.84, "asymmetry": 0.14, "isotope": "53Cr", "quadrupole_coupling_size_MHz": 3.03, "highest_NQR_line_MHz": 1.52}, "Te1": {"Vzz_1e21_V_per_m2": -4.03, "asymmetry": 0.62}, "Te2": {"Vzz_1e21_V_per_m2": -2.73, "asymmetry": 0.05}}}, "ground_state": {"method": "r²SCAN+rVV10", "program": "dft", "energy_above_hull_meV_per_atom": 31, "magnetic_order": "ferromagnetic"}, "notes_on_the_results": {"notes": ["At Cr, Te1 and Te2, a coarser mesh of k-points may change the gradient by up to a quarter, or by 0.04 × 10²¹ V/m² where it is small."]}, "run_times": {"this_property": ["r²SCAN+rVV10 single point with electric field gradients, 2 runs (7 atoms, spin-polarised): 71 s (1,125 k-points) and 1.9 min (2,304 k-points) on 16 vCPUs (AMD EPYC)."]}}